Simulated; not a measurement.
{"material": "amorphous Hf₅₀Lu₃₀La₁₂Si₈ oxide", "family": "amorphous high-κ oxides", "design": {"base": "Hf", "second": "Lu", "second_percent": 30, "third": "Si", "third_percent": 8, "fourth": "La", "fourth_percent": 12, "nitrogen": 0}, "nominal_atomic_percent": {"Hf": 17.92, "La": 4.3, "Lu": 10.75, "O": 64.16, "Si": 2.87}, "method": "The learned potential PET-MAD-S 1.6 cooled 6 melts of about 100 atoms (starting temperature 4400 to 4500 K) at 96 to 99 K/ps, with its pressure corrected to DFT's, to 45% of their starting temperature, and then to 300 K in a few ps. r²SCAN+rVV10 then relaxed each glass's atoms and volume at 0 K. Springs kept the hot anions from pairing. So fast a quench leaves more disorder than a real glass has, and the composition may really crystallise or unmix. VASP then calculated the cells in r²SCAN+rVV10 at one k-point, without spin. A learned potential proposes how the ions follow a strain or a field, and directions in which it slides are pinned. That can leave one cell's modulus a fifth too high. The moduli are Voigt's averages, an upper bound. Neighbours are counted within 1.32 times the cation's usual distance to its three nearest anions, and their means are over the cations. The mean bond length averages each kind of bond's median. The formation energy is from the elements' crystals and molecules, with no correction. The electrons' responses are plain r²SCAN's. The spectrum is of independent electrons on a finer mesh, with the empty bands raised by HSE06's shift. Tauc's line is fitted where α is 30,000 to 200,000 per cm, and no gap is given where it ends well below the cells' lowest transitions. The index is at 633 nm, from ε∞ in a finite field, with that spectrum's dispersion.", "check_against_measurements": {"summary": "Against measurements on dense films and bulk glasses of oxides and oxynitrides, this method's mean error, and its root-mean-square error in a change, were: density 1% low and 5% (45 cases); Young's modulus 18% low and 21% (29 cases); index 1% high and 3% (34 cases); dielectric constant κ 3% low and 37% (76 cases); Tauc gap 13% low and 23% (31 cases, and 1 with no value). Over amorphous materials of all sorts, they were 1% high and 2% for 50 bond lengths, and 1% high and 13% for 53 coordination numbers. No formation energy or thermal conductivity was compared.", "properties": {"density": {"bar": "met", "least_change_taken_as_resolved": "12%"}, "Young's modulus": {"bar": "missed, with an error in a change of 21% (23% among films), against a bar of 11% and 64% for predicting no change", "least_change_taken_as_resolved": "26%"}, "refractive index": {"bar": "missed, with an error in a change of 4.1% among films, against a bar of 3.5% and 19% for predicting no change", "least_change_taken_as_resolved": "7%"}, "dielectric constant κ": {"bar": "missed, with an error in a change of 37% (45% among films), against a bar of 15% and 90% for predicting no change", "least_change_taken_as_resolved": "57%"}, "Tauc gap": {"bar": "missed, with an error in a change of 23%, against a bar of 9% and 39% for predicting no change", "least_change_taken_as_resolved": "26%"}, "mean bond length": {"bar": "missed, with an error in a change of 2.7% among films, against a bar of 2% and 22% for predicting no change", "least_change_taken_as_resolved": "4%"}, "mean coordination number": {"bar": "missed, with an error in a change of 13% (15% among films), against a bar of 10% and 69% for predicting no change", "least_change_taken_as_resolved": "17%"}}}, "density_g_per_cm3": {"mean": 8.496, "standard_error": 0.069, "cells": 6}, "youngs_modulus_gpa": {"mean": 132.623, "standard_error": 6.216, "cells": 6}, "refractive_index": {"mean": 2.003, "standard_error": 0.01, "cells": 4}, "static_dielectric_constant": {"mean": 16.587, "standard_error": 0.395, "cells": 4}, "tauc_gap_ev": {"mean": 5.671, "standard_error": 0.08, "cells": 4}, "mean_coordination": {"mean": 6.219, "standard_error": 0.038, "cells": 6}, "mean_bond_length_angstrom": {"mean": 2.182, "standard_error": 0.006, "cells": 6}, "formation_energy_ev_per_atom": {"mean": -3.718, "standard_error": 0.004, "cells": 6}, "neighbours": {"Hf": {"O": {"number": 6.12, "median_distance_angstrom": 2.091}}, "La": {"O": {"number": 7.731, "median_distance_angstrom": 2.524}}, "Lu": {"O": {"number": 6.359, "median_distance_angstrom": 2.251}}, "O": {"Hf": {"number": 1.717, "median_distance_angstrom": 2.091}, "La": {"number": 0.522, "median_distance_angstrom": 2.524}, "Lu": {"number": 1.057, "median_distance_angstrom": 2.251}, "Si": {"number": 0.177, "median_distance_angstrom": 1.63}}, "Si": {"O": {"number": 4.0, "median_distance_angstrom": 1.63}}}, "spectrum": {"note": "Near and below the gap it includes the defect states that so fast a quench leaves.", "photon_energy_ev": [4.7, 5.2, 5.7, 6.2, 6.7, 7.2, 7.7, 8.2, 8.7], "epsilon_2": [0.0, 0.0, 0.058, 0.361, 1.265, 2.622, 3.85, 4.401, 4.758]}, "notes_on_the_results": {"remarks": ["HSE06's highest filled and lowest empty levels at Γ, which may be a defect's, lie 5.32, 5.28, 5.23, 5.57 eV apart in the cells. It puts the six levels on each side of the gap 1.19 eV further apart, on average, than r²SCAN does.", "Tauc's line is fitted to the cells' mean r²SCAN spectrum of independent electrons, raised by that much, where α is 30,000 to 200,000 cm⁻¹. α first reaches 10,000 cm⁻¹ at 5.80 eV and 100,000 cm⁻¹ at 6.50 eV.", "The cells' own indices are 2.026, 2.007, 2.004, 1.976, and those cells' mean density is 8.455 g/cm³."]}, "run_times": ["melt and quench on the learned potential PET-MAD-S 1.6 (with VASP's single points, to correct its pressure), 6 runs (98 to 103 atoms): 8,924 to 11,281 s each on 4 vCPUs (AMD EPYC).", "r²SCAN+rVV10 relaxation in VASP, 6 runs (98 to 103 atoms): 1,290 to 4,189 s each on 16 vCPUs (AMD EPYC).", "r²SCAN response to a field in VASP, 4 runs (98 to 103 atoms): 3,430 to 5,725 s each on 16 vCPUs (AMD EPYC).", "r²SCAN+rVV10 force constants in VASP, 4 runs (98 to 103 atoms): 1,913 to 2,663 s each on 16 vCPUs (AMD EPYC).", "r²SCAN+rVV10 elastic constants in VASP, 6 runs (98 to 103 atoms): 1,036 to 13,062 s each on 16 vCPUs (AMD EPYC, Intel Xeon).", "HSE06 levels in VASP, 4 runs (98 to 103 atoms): 475 to 614 s each on 16 vCPUs (AMD EPYC).", "r²SCAN optical spectrum in VASP, 4 runs (98 to 103 atoms): 771 to 1,232 s each on 16 vCPUs (AMD EPYC, Intel Xeon)."]}